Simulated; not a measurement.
{"formula": "Mn2OF3", "space_group": "Cmcm", "property": "electric field gradients and quadrupole couplings", "method": {"name": "r²SCAN+U (U = 1.7 eV on Mn)", "program": "dft", "known_error": "In our tests on 74 crystals, none a known magnet or with a U, 83 quadrupole couplings lay typically 10% from the measured ones, but small ones can be far off, and in four salts with nearly degenerate d orbitals Fe's Mössbauer splittings were mostly 1.6 to 3 times too large."}, "notes": ["The gradients are for atoms at rest. Vzz is the tensor's principal value of largest size. A coupling is the size of eQVzz/h, for the isotope's tabulated quadrupole moment Q (Stone, IAEA, INDC(NDS)-0833, 2021). A site's number counts its element's sites in the structure's order.", "The gradients are those of the magnetic state, whose order, uneven filling of the orbitals or slight distortion can give a site a gradient or an asymmetry that the structure's symmetry forbids. Where it makes a site's atoms differ, the largest is given. An NQR line leaves out the hyperfine field of that order, which would split it.", "The remaining notes are on the crystal's structure and ground state.", "In our tests on five chlorides and bromides, the gap in r²SCAN with a U was up to 1.5 eV too narrow. We have tested no fluoride, whose gap may be several eV too narrow.", "r²SCAN+U can choose the wrong magnetic order, or give one to a crystal that really has none."], "caution": "Some of these results are doubtful; see the notes after them.", "values": {"sites": {"Mn1": {"Vzz_1e21_V_per_m2": -4.44, "asymmetry": 0.75, "Vzz_axis": "towards a neighbouring O", "isotope": "55Mn", "quadrupole_coupling_size_MHz": 35.4, "highest_NQR_line_MHz": 9.77}, "Mn2": {"Vzz_1e21_V_per_m2": 4.82, "asymmetry": 0.98, "isotope": "55Mn", "quadrupole_coupling_size_MHz": 38.5, "highest_NQR_line_MHz": 10.2}, "Mn3": {"Vzz_1e21_V_per_m2": -1.47, "asymmetry": 0.16, "Vzz_axis": "along its bonds to F and O", "isotope": "55Mn", "quadrupole_coupling_size_MHz": 11.7, "highest_NQR_line_MHz": 3.51}, "O": {"Vzz_1e21_V_per_m2": -10.0, "asymmetry": 0.2, "isotope": "17O", "quadrupole_coupling_size_MHz": 6.19, "highest_NQR_line_MHz": 1.84}, "F1": {"Vzz_1e21_V_per_m2": 7.65, "asymmetry": 0.91}, "F2": {"Vzz_1e21_V_per_m2": -7.77, "asymmetry": 0.54}, "F3": {"Vzz_1e21_V_per_m2": -6.49, "asymmetry": 0.54}}}, "structure": {"cell": {"a": 7.009, "b": 6.683, "c": 12.338}, "sites": [["Mn", "4a", 0, 0, 0], ["Mn", "4c", 0, 0.0119, 0.25], ["Mn", "8f", 0, 0.4596, 0.6249], ["O", "8f", 0, 0.1627, 0.6262], ["F", "8e", 0.2928, 0, 0], ["F", "8f", 0, 0.2183, 0.1298], ["F", "8g", 0.1972, 0.5276, 0.25]], "relaxed_in": "r²SCAN+U (U = 1.7 eV on Mn)", "starting_structure": "a calculated one from the Materials Project"}, "ground_state": {"method": "r²SCAN+U", "program": "dft", "energy_above_hull_meV_per_atom": 50, "magnetic_order": "antiferromagnetic"}, "notes_on_the_results": {"notes": ["By Löwdin's projections, Mn1's d orbitals hold 5.00 electrons, and dxy + dx²−y² − (dxz + dyz)/2 − dz² is +0.25, with z along the axis of Vzz; Mn2's d orbitals hold 4.98 electrons, and dxy + dx²−y² − (dxz + dyz)/2 − dz² is +0.21, with z along the axis of Vzz; Mn3's d orbitals hold 5.15 electrons, and dxy + dx²−y² − (dxz + dyz)/2 − dz² is +0.06, with z along the axis of Vzz. These counts move charge from anions to cations, so they compare only between sites with like neighbours, and to about 0.03 electron. A positive imbalance makes Vzz more positive, but uneven p orbitals, which aren't counted, often outweigh it.", "Where the asymmetry is near 1, Vzz's sign and axis say little.", "The remaining notes are on the crystal's structure and ground state.", "Another structure of this formula, one from the Materials Project in space group Imma, lies 19 meV per atom below the crystal.", "The electrons with a U may settle in several states, and this is the lowest that a search found in this cell."]}, "run_times": {"this_property": ["r²SCAN+U single point with electric field gradients (48 atoms, 64 k-points, spin-polarised): 64 s on 16 vCPUs (Intel Xeon).", "r²SCAN+U single point (48 atoms, 64 k-points, spin-polarised): 72 s on 16 vCPUs (Intel Xeon).", "Together these used 36 vCPU-minutes."]}}